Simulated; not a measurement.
{"fragment": "SiH2CH3", "formula": "SiCH5", "face": "ZrSi₂(021)", "about": "Part of a network of reactions for the thermal atomic layer deposition of ZrSi2 on itself. The slab was cut from the crystal at rev-vdW-DF2's lattice (a = 3.698, b = 14.789, c = 3.674 Å), and is 8.9 Å thick, with its lowest 56% of atoms held and Si outermost. In rev-vdW-DF2 it had the lowest surface energy, by only 2.8%, of 36 endings of 9 low-index faces that aren't polar, each in its smallest cell, at chemical potentials midway between those of the film's equilibria with its two neighbouring solids. In rev-vdW-DF2's tests of this slab with Cl, CO and an adatom, a finer k-mesh than the energies' moved an energy of adsorption by up to 0.02 eV (1.3%), a wider cell (where the site was the same) by 0.03 eV (2.3%), and more held layers by 0.10 eV (7.1%), where the percentages are of those energies' mean size. By rev-vdW-DF2's static energies this ending would take up more Si even at the film's Si-poor limit, so a lone fragment here binds to a face that would probably be partly covered.", "method": "Plane-wave PAW DFT. rev-vdW-DF2 made the structures and vibrations, from starts that learned potentials proposed, and r²SCAN+rVV10, optB88-vdW and RPBE are single points on those structures. optB88-vdW is close kin to rev-vdW-DF2, so their agreement shows little, and RPBE has no dispersion, so it binds large fragments too weakly. A star marks what is adsorbed. Each fragment is alone in its cell on a clean face, where a film that grows is crowded and rough. Energies are electronic, with no zero-point energy unless they say so. The slab is Zr18Si36, with its lowest 30 atoms held, in a cell of 0.92 nm² by 25 Å, with a dipole correction. Its k-mesh is 2×2 shifted for structures and 3×3 for energies, which are extrapolated from a Gaussian smearing of 0.2 eV. Each energy had a search for lower electronic states. rev-vdW-DF2's also tested for a magnet, and the other methods have spin only where it found one. Free molecules and solids were relaxed in rev-vdW-DF2 too, in cells and meshes of their own, and each method has one cutoff for them and the slab. Atoms count as bonded within 1.22 times the sum of their covalent radii plus 0.1 Å, and hollows of different stacking aren't told apart. Wavenumbers are with the slab held still, so by the reduced mass the stretch of a bond to one of its atoms is too low, by up to about half where that atom is much the lighter.", "search": "The learned potential PET-MAD relaxed 40 starts, which were made by docking it at random sites. It then tried 16 changes to the lowest. Another learned potential relaxed 96 more starts. DFT relaxed 5 of the proposed structures.", "known_errors": ["Against 9 binding energies of H, O and small molecules on Ru, Rh and Ir, derived from measurements, the mean absolute error was 0.33 eV (29% of the mean size) in rev-vdW-DF2, 0.49 (43%) in r²SCAN+rVV10, 0.33 (29%) in optB88-vdW and 0.29 (25%) in RPBE. In rev-vdW-DF2, all of them were too strong. RPBE's error is mostly that of NH₃ and two alkanes, which it binds too weakly or not at all. In rev-vdW-DF2, 7 differences between them of over 0.2 eV (0.61 on average) were 25% off, and 100% had the right sign. So rev-vdW-DF2 missed our pass mark (0.2 eV and 25%, with differences under 50% off and 85% right in sign). Trends between faces are barely tested. No measured case had a halogen, a precursor or a large ligand, or was on Mo or a compound.", "A random 75 early fragments were searched again, about three times as hard and from another seed. In rev-vdW-DF2 that found a state over 0.1 eV lower (3% of a mean formation energy) in 6 of them, by at most 0.8 eV. The larger ones among them had had about 50 to 65 starts on PET-MAD, where later ones have 112."], "formation_energy_eV": {"reaction": "CH4(g) + SiH4(g) → SiH2CH3* + 1.5 H2(g)", "rev-vdW-DF2": -1.01, "r²SCAN+rVV10": -1.08, "optB88-vdW": -0.97, "RPBE": -0.32, "range": "0.76 eV, 90% of their mean size (0.11 eV without RPBE)", "signs": "agree"}, "in_rev-vdW-DF2": {"bonded": "Si to 1 Si and 1 Zr; H to 1 Zr", "bonds_to_the_slab_Å": {"Si5–Si(s)": [2.33], "Si5–Zr(s)": [3.01], "H7–Zr(s)": [2.14]}, "own_bonds_Å": {"C1–H2": 1.1, "C1–H3": 1.1, "C1–H4": 1.1, "C1–Si5": 1.88, "Si5–H6": 1.49, "Si5–H7": 1.56}, "bader_charge_e": -0.08, "bader_charges_e": {"C1": -0.73, "H2": 0.03, "H3": 0.02, "H4": 0.02, "Si5": 1.88, "H6": -0.64, "H7": -0.67}, "work_function_eV": {"clean": 4.95, "with_it": 4.42}, "d_band_centre_of_the_bonded_atoms_when_clean_eV": 1.3, "largest_move_of_a_slab_atom_Å": 0.18, "wavenumbers_cm-1": "70 87 140 157 177 289 428 613 686 728 799 857 1092 1233 1398 1403 1756 2144 2940 3020 3021", "poses_and_their_eV_above_it_on_the_structures_mesh": [["Si to 1 Si and 1 Zr; H to 1 Zr", 0.0], ["Si to 2 Si and 2 Zr; H to 1 Zr (×2)", 0.23], ["Si to 1 Si and 1 Zr; H to 1 Zr", 0.33], ["Si to 1 Si and 2 Zr; H to 1 Zr (×2)", 0.37], ["Si to 1 Si", 0.39]], "structure_Å": "C1 0.00 0.00 2.67; H2 0.40 0.89 2.17; H3 0.85 -0.58 3.07; H4 -0.63 0.32 3.52; Si5 -0.99 -1.05 1.48; H6 -1.62 -2.23 2.15; H7 -2.23 -0.19 1.08; Zr(s) -2.30 -0.09 -1.05; Si(s) 0.03 -1.66 -0.52"}, "run_times": ["a search for a fragment's poses with the learned potential PET-MAD (61 atoms): 136 s on 16 vCPUs (AMD EPYC).", "relaxations with a learned potential, and not DFT (61 atoms): 11 s on one shared H100.", "rev-vdW-DF2 relaxation of a slab, 6 runs (54 to 61 atoms): 18 to 157 s each on 16 vCPUs (AMD EPYC, Intel Xeon).", "rev-vdW-DF2 single point on a slab, with a search for lower electronic states, 3 runs (54 to 61 atoms): 11 to 282 s each on 16 vCPUs (AMD EPYC, Intel Xeon).", "r²SCAN+rVV10 single point on a slab, with a search for lower electronic states, 2 runs (54 to 61 atoms): 105 to 125 s each on 16 vCPUs (Intel Xeon).", "optB88-vdW single point on a slab, with a search for lower electronic states, 2 runs (54 to 61 atoms): 30 to 50 s each on 16 vCPUs (AMD EPYC, Intel Xeon).", "RPBE single point on a slab, with a search for lower electronic states, 2 runs (54 to 61 atoms): 16 to 24 s each on 16 vCPUs (AMD EPYC).", "rev-vdW-DF2 force constants of an adsorbate by finite differences in the DFT code, 2 runs (61 atoms): 159 to 179 s each on 16 vCPUs (AMD EPYC, Intel Xeon)."]}